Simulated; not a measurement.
{"formula": "Mo3N2", "space_group": "R-3m", "property": "barrier to an atom's migration", "of": {"atom": "N", "mechanism": "vacancy", "path": "the easiest that leads in all three directions"}, "method": {"name": "r²SCAN in a supercell, on paths from nudged elastic bands in the learned potential PET-MAD", "program": "The DFT code, with UPET 0.3.1 and ASE 3.30 for the paths", "known_error": ""}, "notes": ["The barrier is the least energy, above the lowest form of one isolated vacancy, at which the hops that were found join into one network in three directions. The energy to make the vacancy, its binding to other defects, and zero-point motion are left out.", "The supercell has 80 atoms and repeats every 10.3 Å, with the crystal's lattice held. The vacancy is neutral, since the crystal is a metal.", "The potential's own figures and the size corrections come from structures that the learned potential PET-MAD relaxed and DFT didn't. The potential was trained on r²SCAN.", "Each energy has its own size correction, for the strain between the defect and its periodic copies, which the potential finds in a cell of 320 atoms.", "The search follows a limited number of forms and hops, and can miss a lower path.", "Fixed settings of the search for hops, unless a run says otherwise: BFGS relaxes the defect's forms to 0.015 eV/Å or for 150 steps, whichever comes first. Each hop is first relaxed halfway along, in up to 5 of the roomiest ways past the atoms in between. Only hops that may bear on a barrier, and a few more, get a band, by one of those ways. Another way gets one only if its middle lies below that band's top, so a lower way can be missed. A band starts with 5 to 9 images between its ends, and has springs of 1 eV/Å² and the improved tangent. FIRE moves it to 0.3 eV/Å or for 25 steps, and then, with its top image climbing and looser limits for the others, to 0.04 eV/Å or for 80 steps. A band that passes a resting place is split there. A top image that hasn't settled is then moved on its own, by BFGS. A hop is given up if its ends relax to other places, if over 0.12 eV/Å is left on its top image, or if an atom jumps over 2.2 Å between images. In a larger cell BFGS relaxes each form and saddle to 0.01 eV/Å or for 110 steps, with a saddle kept from moving along its unstable mode, or along its band if none is found. It counts as lost there if its fastest atom's distance to one of its 4 nearest neighbours changes by over 0.3 Å. Any band still running 120 minutes into the search is stopped, and so is any relaxation at 180 minutes.", "Fixed settings of the denser bands in PET-MAD: up to 12 hops that still have no saddle, and may decide the easiest path or the barrier that was asked for, get such bands from two starts, and keep the lower. Those have 7 to 35 images between their ends, whatever number the run has set, and springs of 5 eV/Å². FIRE moves them whole for up to 250 steps, and only then do their top images climb, by BFGS. They are given up 220 minutes into the search, and in this potential the search's other two limits on time are 180 minutes longer than usual.", "Fixed settings of DFT's correction of a hop: it takes up to 10 quasi-Newton steps, which start from the potential's force constants and move no atom over 0.2 Å. They end once the next is predicted to change the energy by under 0.02 eV, or 0.06 after the last that is allowed, and that change is added. A saddle whose first forces reach 0.15 eV/Å (rms) is also tested by a step off it, if any step is left."], "caution": "Some of these results are doubtful; see the notes after them.", "values": {"barrier_in_all_three_directions_eV": 4.58, "hops_calculated_in_DFT": [{"between": "two N sites", "length_Å": 3.34, "saddle_above_the_lowest_form_eV": 4.58}], "energy_above_the_lowest_form_eV": {"the form that turned up along a path": 0.0, "the plain vacancy": 0.01}, "neighbours_of_the_moving_atom": {"at_the_limiting_saddle": "2 Mo at 1.79 Å, 2 more Mo at 2.44 Å and 4 N at 2.67 Å", "nearest_other_atom_there": "Mo at 3.16 Å", "nearest_Mo_there_had_they_not_moved": "1.43 Å", "nearest_Mo_when_it_is_on_its_lattice_site": "6 at 2.13 to 2.20 Å"}, "size_correction_in_the_barrier_eV": 0.0, "by_the_learned_potential_alone": {"barrier_in_all_three_directions_eV": 4.27, "energies_along_the_limiting_hop_without_size_correction_eV": [0.0, 0.33, 1.71, 3.58, 4.27, 3.49, 1.53, 0.3, 0.01], "limiting_hop_bows_by_Å": 0.2}}, "structure": {"cell": {"a": 2.851, "c": 23.88}, "sites": [["Mo", "3a", 0, 0, 0], ["Mo", "6c", 0, 0, 0.1178], ["N", "6c", 0, 0, 0.2724]], "relaxed_in": "r²SCAN", "starting_structure": "a calculated one from the Open Quantum Materials Database"}, "ground_state": {"method": "r²SCAN", "program": "dft", "energy_above_hull_meV_per_atom": 15, "magnetic_order": "none"}, "notes_on_the_results": {"notes": ["In PET-MAD the perfect supercell is slightly unstable: relaxed from small random shifts, its atoms end up to 0.11 Å from their sites, and its energy falls by 7.0 meV per atom, or 0.56 eV in all. The hops are those of the distorted supercell, with one of each kind standing for the rest, though sites that should be alike differ by 0.05 eV.", "As the potential relaxes it, without DFT, the vacancy can rest in several forms. The lowest turned up only along one of the paths, and is on a single site. Another, which is 0.06 eV higher, is on a single site too, with the atoms round it relaxed differently.", "The path also needs 1 other kind of hop, with a lower saddle, which this calculation left to the potential.", "On the potential's vacancy and saddle, r²SCAN found forces of 0.80 eV/Å (rms). Relaxing them in r²SCAN moved atoms by up to 0.14 Å. That took 5 steps for the vacancy and 2 steps for the saddle.", "Of 6 candidate hops, the potential has a finished band for each. With no correction for the cell's size, it has the limiting hop's top at 4.27 eV. The lowest hops that this calculation left to the potential are one of 2.85 Å along a, with its top at 2.29 eV; one of 5.31 Å, at 2.98 eV; one of 6.03 Å, at 3.46 eV.", "The easiest path, which crosses the crystal in the ab plane, takes 2.42 eV, by a calculation that rests partly on structures which only the potential relaxed.", "The potential's own barrier is rough, as any over 3 eV is, since a potential learns few cells that are so squeezed.", "In the supercell the potential has 2.29 eV for the saddle that limits its own easiest path, and on the same structures, with no atom moved, a second potential, PET-OMat, has 1.87 eV."]}, "run_times": {"this_property": ["The learned potential PET-MAD, relaxations and nudged elastic bands for a vacancy's hops, then single points of the smaller cell in PET-OMat (79 atoms, at least 6 paths, minima and saddles relaxed again with 319 atoms): 67 min on 16 vCPUs (Intel Xeon).", "The learned potential PET-MAD, finite-difference Hessian to precondition DFT's steps, 3 runs (79 atoms): 92 s to 1.7 min each on 4 vCPUs (AMD EPYC), summing to 4.8 min.", "r²SCAN single point, 15 runs (79 atoms, 4×4×4 k-mesh): 1.8 to 3.9 min each on 16 vCPUs, summing to 40 min.", "Together these used 29 vCPU-hours."]}}